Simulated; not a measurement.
{"formula": "TiSi2", "space_group": "Pnma", "property": "plasma frequency and Fermi velocity", "method": {"name": "r²SCAN", "program": "The DFT code and BoltzTraP2 26.3.1", "known_error": "In our tests on 28 metals, its plasma frequencies missed the measured ones by 13% in the median and were mostly too high, most of all in the magnets Fe and FeSn, at 1.7 and 2.6 times the measured."}, "notes": ["BoltzTraP2 interpolated the bands from 3744 irreducible k-points. The sums over the Fermi surface are at 300 K, without spin–orbit coupling. The plasma frequency is Drude's, unscreened. All electrons are taken to have one mean free path λ, which isn't calculated. Correlations that make electrons heavier are left out."], "structure": {"cell": {"a": 5.774, "b": 3.525, "c": 8.508}, "sites": [["Ti", "4c", 0.1682, 0.25, 0.124], ["Si", "4c", 0.1294, 0.25, 0.4357], ["Si", "4c", 0.1502, 0.25, 0.8111]], "relaxed_in": "r²SCAN", "starting_structure": "a calculated one from the Open Quantum Materials Database"}, "values": {"plasma_frequency_eV": 2.14, "rms_fermi_velocity_1e5_m_per_s": 3.99, "resistivity_times_mean_free_path_1e-16_ohm_m2": 45.4, "lowest_plasma_frequency_eV": 2.03, "highest_plasma_frequency_eV": 2.24, "resistivity_times_mean_free_path_along_best_axis_1e-16_ohm_m2": 40.8, "resistivity_times_mean_free_path_along_worst_axis_1e-16_ohm_m2": 50.2}, "measured": ["Measured on TiSi2 (Fddd): plasma energy 4.2 eV (optical).", "Measured on TiSi2 (Fddd): plasma energy 4.2 eV (Drude fit to optical constants)."], "ground_state": {"method": "r²SCAN", "program": "dft", "energy_above_hull_meV_per_atom": 90, "magnetic_order": "none"}, "notes_on_the_results": {"notes": ["The plasma frequency is 2.24 eV along a, 2.14 along b and 2.03 along c, with a root mean square of 2.14. On their own k-mesh, these sums have 0.16 states per eV and atom at the Fermi level.", "The resistivity times λ is 40.8 × 10⁻¹⁶ Ω m² along a, 46.2 along b and 50.2 along c, with a harmonic mean of 45.4.", "The remaining notes are on the crystal's structure and ground state.", "The crystal lies 90 meV per atom above another structure of this formula, one from the Materials Project in space group Cmcm.", "Another structure of this formula, a measured one (COD 1532210) in space group Fddd, lies 67 meV per atom below the crystal."]}, "run_times": {"this_property": ["r²SCAN single point with band energies, 10 runs (12 atoms, 240 k-points): from 7 s (bands at 90 k-points) to 30 s (bands at 1,872 k-points) on 16 vCPUs (AMD EPYC), summing to 2.5 min.", "BoltzTraP2, band interpolation and Boltzmann transport, 4 runs (12 atoms, 7 bands): from 3 s (90 irreducible k-points) to 12 s (1,380 irreducible k-points) on 4 vCPUs (AMD EPYC), summing to 22 s.", "BoltzTraP2, band interpolation and Boltzmann transport (12 atoms, 7 bands, 3,744 irreducible k-points): 51 s on 32 vCPUs (AMD EPYC).", "Together these used 69 vCPU-minutes."]}}